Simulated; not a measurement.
{"formula": "FeN2F2", "space_group": "C2/m", "property": "infrared spectrum", "method": {"name": "r²SCAN+rVV10, from the harmonic vibrations at Γ and the Born charges, with those charges from Berry phases, and with the electronic permittivity in HSE06", "program": "dft", "known_error": "In our tests of r²SCAN on 200 measured infrared and Raman lines of 41 crystals, half of the frequencies were within 1.6% and nine in ten within 7%, soft ones worst, but no intensity was compared with a measurement; none of those tests was on a magnet."}, "notes": ["In our tests HSE06's electronic permittivity was 5% below the measured one in MnO, and 7 to 25% below PBEsol+U's in four oxides.", "By symmetry, the optical modes are 4Ag + 2Bg, seen in Raman spectra alone; and 2Au + 4Bu, seen in infrared spectra alone.", "Only a few kinds of bond are examined in naming a mode's motion, so it may also stretch others.", "The magnetic order has less symmetry than the atoms, and the modes are averaged over its domains, so any splitting that it causes is left out.", "The lines are at their harmonic, transverse frequencies. Stability away from Γ wasn't calculated. Intensities are areas, averaged over directions and for a mole of the formula as it's written. A relative one has the largest as 100, and is null where symmetry forbids the line. Brackets give the direction of the field that is absorbed. Only the main shares of the kinetic energy are given.", "The remaining notes are on the crystal's structure and ground state.", "Without a U, the gap in r²SCAN+rVV10 of a compound with moments on an open d shell can be several times too narrow.", "r²SCAN+rVV10 can choose the wrong magnetic order, or give one to a crystal that really has none."], "caution": "Some of these results are doubtful; see the notes after them.", "values": {"infrared_active_lines": 6, "strongest_line_cm-1": 321, "its_intensity_km_per_mol": 306, "total_intensity_km_per_mol": 664, "highest_polar_longitudinal_frequency_cm-1": 455, "lines": [{"frequency_cm-1": 57, "symmetry": "Au (∥ b)", "relative_intensity": 0, "raman_active": false, "kinetic_energy": "N 77%", "motion": "shifts N₂ groups"}, {"frequency_cm-1": 59, "symmetry": "Bu (⊥ b)", "relative_intensity": 0, "raman_active": false, "kinetic_energy": "N 77%, Fe 15%", "motion": "shifts N₂ groups"}, {"frequency_cm-1": 91, "symmetry": "Bu (⊥ b)", "relative_intensity": 0, "raman_active": false, "kinetic_energy": "N 77%, Fe 16%", "motion": "shifts N₂ groups"}, {"frequency_cm-1": 96, "symmetry": "Ag", "relative_intensity": null, "raman_active": true, "kinetic_energy": "N 100%", "motion": "turns N₂ groups"}, {"frequency_cm-1": 255, "symmetry": "Ag", "relative_intensity": null, "raman_active": true, "kinetic_energy": "F 100%", "motion": "stretches Fe–F"}, {"frequency_cm-1": 278, "symmetry": "Bg", "relative_intensity": null, "raman_active": true, "kinetic_energy": "F 100%", "motion": "stretches Fe–F"}, {"frequency_cm-1": 290, "symmetry": "Bu (⊥ b)", "relative_intensity": 84, "raman_active": false, "kinetic_energy": "F 61%, Fe 39%", "motion": "stretches Fe–F"}, {"frequency_cm-1": 321, "symmetry": "Au (∥ b)", "relative_intensity": 100, "raman_active": false, "kinetic_energy": "F 60%, Fe 39%", "motion": "stretches Fe–F"}, {"frequency_cm-1": 337, "symmetry": "Ag", "relative_intensity": null, "raman_active": true, "kinetic_energy": "F 100%"}, {"frequency_cm-1": 340, "symmetry": "Bu (⊥ b)", "relative_intensity": 33, "raman_active": false, "kinetic_energy": "F 62%, Fe 38%", "motion": "stretches Fe–F"}, {"frequency_cm-1": 376, "symmetry": "Bg", "relative_intensity": null, "raman_active": true, "kinetic_energy": "N 100%", "motion": "turns N₂ groups"}, {"frequency_cm-1": 2378, "symmetry": "Ag", "relative_intensity": null, "raman_active": true, "kinetic_energy": "N 100%", "motion": "stretches N–N"}]}, "structure": {"cell": {"a": 5.752, "b": 3.249, "c": 7.926, "beta": 107.34}, "sites": [["Fe", "2a", 0, 0, 0], ["N", "4i", 0.4974, 0, 0.4314], ["F", "4i", 0.2894, 0, 0.8847]], "relaxed_in": "r²SCAN+rVV10", "starting_structure": "a calculated one from the Alexandria database"}, "ground_state": {"method": "r²SCAN+rVV10", "program": "dft", "energy_above_hull_meV_per_atom": 87, "magnetic_order": "antiferromagnetic"}, "notes_on_the_results": {"notes": ["The second strongest line, at 290 cm⁻¹, is 84% as strong as the strongest, so a small error could make them change places.", "The Born charges, as means over directions and each element's atoms, are 2.18 for Fe, 0.01 for N and −1.10 for F. A line's dipole needn't follow from the mean Born charges, since their principal values run from 1.32 to 2.66 for Fe and from −1.33 to −0.68 for F.", "The remaining notes are on the crystal's structure and ground state.", "In its magnetic order, a distortion strains the crystal by up to 2.6% and shifts atoms by up to 0.07 Å, which is averaged out in the structure that is given."]}, "run_times": {"this_property": ["r²SCAN+rVV10 finite-difference Γ-point phonons with their ground state (10 atoms, 160 k-points, spin-polarised): 3.4 min on 16 vCPUs (Intel Xeon).", "r²SCAN+rVV10 single point with Berry-phase polarisation, 16 runs (10 atoms, 385 k-points, spin-polarised): 24 to 93 s each on 16 vCPUs (Intel Xeon), summing to 16 min.", "HSE06 single point (10 atoms, 72 k-points, spin-polarised): 33 s on 16 vCPUs (Intel Xeon).", "HSE06 DFPT permittivity and Born charges with their ground state (10 atoms, 72 k-points, further k-points of its own for the field's response, spin-polarised): 3.0 min on 32 vCPUs (Intel Xeon).", "Together these used 7.0 vCPU-hours."]}}